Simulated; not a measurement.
{"material": "amorphous Hf₄₈Y₂₀Al₁₇La₁₅ oxide", "nominal_atomic_percent": {"Al": 6.2, "Hf": 17.52, "La": 5.47, "O": 63.5, "Y": 7.3}, "how_its_cells_were_made": "The learned potential PET-MAD-S 1.6 cooled 6 melts of about 99 atoms (starting temperature 4200 to 4500 K) at 93 to 99 K/ps, with its pressure corrected to DFT's, to 45% of their starting temperature, and then to 300 K in a few ps. VASP, in r²SCAN+rVV10 without spin, then relaxed each glass's atoms and volume at 0 K. Springs kept the hot anions from pairing. So fast a quench leaves more disorder than a real glass has, and the composition may really crystallise or unmix.", "cell": "Number 2 of 6. One cell's values scatter about the glass's.", "atoms_in_the_cell": {"Al": 6, "Hf": 17, "La": 5, "O": 61, "Y": 7}, "structure": {"method": "A learned potential's quench, last relaxed in r²SCAN+rVV10 by our DFT code.", "cubic_cell_side_angstrom": 10.714, "positions_angstrom": {"Al": [[9.31, 3.8, 8.0], [4.04, 4.46, 2.62], [5.38, 1.04, 7.66], [6.64, 9.46, 7.18], [6.64, 4.64, 0.87], [6.33, 3.61, 8.25]], "Hf": [[8.57, 7.22, 6.63], [0.87, 1.85, 6.28], [0.28, 7.28, 9.88], [7.72, 7.57, 10.24], [8.26, 6.47, 2.78], [10.42, 9.33, 4.26], [1.8, 7.36, 6.2], [1.93, 4.87, 8.54], [4.28, 3.59, 10.34], [2.39, 9.57, 1.62], [4.8, 7.66, 3.76], [7.0, 9.89, 2.6], [7.97, 2.65, 2.4], [10.22, 4.55, 0.6], [4.8, 6.71, 7.54], [2.65, 9.75, 8.81], [4.92, 1.46, 2.35]], "La": [[7.38, 1.19, 10.2], [3.54, 10.34, 5.37], [1.57, 2.05, 2.67], [6.3, 4.19, 4.99], [8.02, 1.03, 5.57]], "O": [[9.6, 0.46, 9.64], [4.73, 5.09, 1.14], [3.24, 0.32, 2.78], [6.51, 7.73, 6.79], [6.66, 1.33, 3.47], [1.66, 8.41, 4.26], [6.47, 10.54, 8.57], [3.78, 5.41, 9.28], [1.28, 5.69, 10.65], [7.11, 4.65, 2.73], [0.1, 2.74, 1.07], [7.93, 3.0, 8.62], [2.32, 4.65, 2.88], [10.49, 0.21, 5.63], [7.05, 6.4, 0.97], [1.83, 9.25, 6.93], [4.61, 5.63, 3.98], [9.41, 6.47, 0.12], [5.86, 5.01, 7.2], [8.46, 3.04, 4.3], [5.22, 9.66, 3.67], [0.94, 6.63, 8.07], [9.07, 5.32, 7.14], [0.55, 10.4, 2.75], [6.17, 2.43, 6.71], [3.49, 7.93, 8.51], [5.95, 7.4, 9.34], [6.15, 4.47, 9.86], [1.54, 0.32, 0.43], [8.32, 9.52, 6.74], [10.02, 5.19, 2.58], [3.59, 2.7, 1.34], [1.49, 3.67, 7.01], [3.99, 7.8, 5.67], [3.5, 7.72, 2.23], [5.23, 2.29, 9.03], [8.52, 10.04, 3.92], [6.74, 7.81, 3.1], [3.45, 9.24, 10.69], [2.63, 1.73, 5.34], [0.91, 8.2, 1.07], [2.49, 3.18, 9.56], [9.09, 7.82, 8.67], [0.67, 3.05, 4.52], [10.55, 3.98, 9.24], [6.19, 2.76, 1.23], [1.07, 5.86, 4.97], [5.82, 0.09, 1.2], [3.06, 5.71, 6.81], [1.15, 0.79, 7.99], [8.56, 0.89, 1.63], [8.21, 6.15, 4.82], [8.01, 9.07, 0.79], [8.36, 3.84, 0.68], [0.74, 9.15, 9.42], [9.8, 7.78, 3.09], [3.81, 0.26, 7.79], [4.49, 3.11, 3.74], [5.8, 10.62, 6.17], [10.32, 8.02, 6.01], [9.72, 2.72, 6.66]], "Y": [[4.22, 7.12, 10.69], [2.64, 4.18, 5.14], [10.29, 9.85, 7.72], [10.1, 10.13, 0.84], [1.17, 6.62, 2.82], [9.95, 4.53, 5.07], [0.73, 1.86, 9.81]]}}, "density": {"method": "The volume that VASP's r²SCAN+rVV10 gave after the learned potential's quench.", "known_error": "It was 4% from the measured density (root mean square) in 45 oxide glasses and dense films.", "g_per_cm3": 7.41}, "thermal_conductivity": {"method": "Calculated by the harmonic theory of Allen and Feldman, in r²SCAN+rVV10 without spin, by our plane-wave PAW DFT code. That relaxed the cell's atoms again at its volume, to 0.003 eV/Å, and found its force constants by perturbation theory, at 500 eV and Γ. They were interpolated to 4×4×4 wavevectors, with the long-ranged forces of the Born charges. A mode's diffusivity sums its couplings to the others by the heat flux, and we gave that sum's delta function a Gaussian's standard deviation of 1.1 meV, which is four spacings of the lower half of the modes. The modes have Bose–Einstein statistics, and the structure is frozen at every temperature. Anharmonicity, the long free paths of sound waves, any electrons' heat and a film's interfaces are left out.", "known_error": "It usually reads low, and it failed its check on films. For about 55 bulk oxide glasses at room temperature, it gave a median 0.8 of the measured value, and 0.65 to 1.1 for eight in ten. About a quarter of those were measured as diffusivities, which we multiplied by our own heat capacities. For 19 oxide and nitride films the median was 0.8 too, but that range was 0.5 to 1.6, and it predicted the changes between one laboratory's films no better than assuming none. In–Zn and In–Ga–Zn oxides read 0.45 to 0.75, and no oxide of Hf or Zr could be checked. Other temperatures are nearly unchecked, and the cold values can be much lower still, as Si₃N₄'s was at 100 K.", "at_300_k_w_per_m_k": 0.866, "along_x_y_and_z_at_300_k_w_per_m_k": [0.837, 0.922, 0.838], "by_temperature_w_per_m_k": {"100 K": 0.42, "150 K": 0.59, "200 K": 0.715, "250 K": 0.803, "300 K": 0.866, "400 K": 0.942, "500 K": 0.984, "600 K": 1.01}}, "dielectric_response": {"method": "Perturbation theory in r²SCAN+rVV10 by our DFT code, on a shifted 2×2×2 mesh, with the ions' part from the harmonic modes at Γ. One soft mode can dominate that part in a cell.", "known_error": "These weren't themselves checked against measurements. In 356 oxide cells both constants were a median 2% above those of a method in VASP, whose static constant erred by about 25% against measured oxides. That one was 1.6 to 1.8 times too high for five of nine films with much La or Zr, and only 0.4 to 0.6 of the four highest measured constants, those of Nb₂O₅, SrTa₂O₆, LaLuO₃ and a bismuth borate.", "electronic_dielectric_constant": 4.11, "static_dielectric_constant": 20.1, "mean_born_charges_e": {"Al": 2.87, "Hf": 4.91, "La": 4.19, "O": -2.43, "Y": 3.81}}, "run_times": ["r²SCAN+rVV10 relaxation, perturbation theory with a field and Allen–Feldman sums in our DFT code (96 atoms): 568 s on 16 vCPUs (AMD EPYC)."]}